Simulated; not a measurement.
{"fragment": "AlCl3F", "formula": "AlCl3F", "face": "IrAl(110)", "about": "Part of a network of reactions for the thermal atomic layer deposition of IrAl on itself. The slab was cut from the crystal at rev-vdW-DF2's lattice (a = 3.006 Å), and is 6.5 Å thick, with its lowest 50% of atoms held and Al and Ir outermost. In rev-vdW-DF2 it had the lowest surface energy, by only 1 to 3%, of 8 endings of 5 low-index faces that aren't polar, each in its smallest cell, at chemical potentials midway between those of the film's equilibria with its two neighbouring solids. In rev-vdW-DF2's tests of this slab with Cl, CO and an adatom, a finer k-mesh than the energies' moved an energy of adsorption by up to 0.04 eV (2.2%), a wider cell (where the site was the same) by 0.02 eV (1.0%), and more held layers by 0.08 eV (4.1%), where the percentages are of those energies' mean size.", "method": "Plane-wave PAW DFT. rev-vdW-DF2 made the structures and vibrations, from starts that learned potentials proposed, and r²SCAN+rVV10, optB88-vdW and RPBE are single points on those structures. optB88-vdW is close kin to rev-vdW-DF2, so their agreement shows little, and RPBE has no dispersion, so it binds large fragments too weakly. A star marks what is adsorbed. Each fragment is alone in its cell on a clean face, where a film that grows is crowded and rough. Energies are electronic, with no zero-point energy unless they say so. The slab is Al32Ir32, with its lowest 32 atoms held, in a cell of 1.02 nm² by 25 Å, with a dipole correction. Its k-mesh is 2×2 shifted for structures and 3×3 for energies, which are extrapolated from a Gaussian smearing of 0.2 eV. Each energy had a search for lower electronic states. rev-vdW-DF2's also tested for a magnet, and the other methods have spin only where it found one. Free molecules and solids were relaxed in rev-vdW-DF2 too, in cells and meshes of their own, and each method has one cutoff for them and the slab. Atoms count as bonded within 1.22 times the sum of their covalent radii plus 0.1 Å, and hollows of different stacking aren't told apart. Wavenumbers are with the slab held still, so by the reduced mass the stretch of a bond to one of its atoms is too low, by up to about half where that atom is much the lighter.", "search": "The learned potential PET-MAD relaxed 112 starts, which were made by docking it at random sites. It then tried 96 changes to the lowest. Another learned potential relaxed 144 more starts. DFT relaxed 5 of the proposed structures.", "known_errors": ["Against 9 binding energies of H, O and small molecules on Ru, Rh and Ir, derived from measurements, the mean absolute error was 0.33 eV (29% of the mean size) in rev-vdW-DF2, 0.49 (43%) in r²SCAN+rVV10, 0.33 (29%) in optB88-vdW and 0.29 (25%) in RPBE. In rev-vdW-DF2, all of them were too strong. RPBE's error is mostly that of NH₃ and two alkanes, which it binds too weakly or not at all. In rev-vdW-DF2, 7 differences between them of over 0.2 eV (0.61 on average) were 25% off, and 100% had the right sign. So rev-vdW-DF2 missed our pass mark (0.2 eV and 25%, with differences under 50% off and 85% right in sign). Trends between faces are barely tested. No measured case had a halogen, a precursor or a large ligand, or was on Mo or a compound.", "In all 26 whole reactions that were checked against tabulated enthalpies (of metal halides, carbonyls and RuO₄), all four methods put the way from the gaseous precursor to the film too far uphill, by a mean 1.6 to 1.9 eV a molecule (47% to 57% of the mean size). Their spread doesn't show this error, and how it's shared among the steps is unknown.", "A random 75 early fragments were searched again, about three times as hard and from another seed. In rev-vdW-DF2 that found a state over 0.1 eV lower (3% of a mean formation energy) in 6 of them, by at most 0.8 eV. The larger ones among them had had about 50 to 65 starts on PET-MAD, where later ones have 112."], "first_starts_that_became_something_else_on_PET-MAD": {"AlCl2F* + Cl*": 62, "AlClF* + 2 Cl*": 5}, "formation_energy_eV": {"reaction": "Al(solid) + 3 HCl(g) + HF(g) → AlCl3F* + 2 H2(g)", "rev-vdW-DF2": -6.02, "r²SCAN+rVV10": -6.53, "optB88-vdW": -6.44, "RPBE": -4.6, "range": "1.93 eV, 33% of their mean size (0.51 eV without RPBE)", "signs": "agree"}, "in_rev-vdW-DF2": {"bonded": "Cl to 1 Ir (×2); F to 1 Al", "bonds_to_the_slab_Å": {"Cl2–Ir(s)": [2.6], "Cl4–Ir(s)": [2.6], "F5–Al(s)": [1.95]}, "own_bonds_Å": {"Al1–Cl2": 2.18, "Al1–Cl3": 2.08, "Al1–Cl4": 2.18, "Al1–F5": 1.74}, "bader_charge_e": -0.69, "bader_charges_e": {"Al1": 2.44, "Cl2": -0.7, "Cl3": -0.79, "Cl4": -0.7, "F5": -0.94}, "work_function_eV": {"clean": 5.22, "with_it": 5.42}, "d_band_centre_of_the_bonded_atoms_when_clean_eV": -1.69, "largest_move_of_a_slab_atom_Å": 0.19, "wavenumbers_cm-1": "47 48 56 81 94 122 148 169 199 211 279 370 443 540 642", "poses_and_their_eV_above_it_on_the_structures_mesh": [["Cl to 1 Ir (×2); F to 1 Al", 0.0], ["Cl to 1 Al; Cl to 1 Ir; F to 1 Al", 0.13], ["Al to 1 Al and 1 Ir; Cl to 2 Al and 1 Ir; Cl to 1 Ir; F to 1 Al", 0.33], ["Al to 1 Al and 1 Ir; Cl to 2 Al and 1 Ir; Cl to 1 Ir (×2)", 0.49]], "structure_Å": "Al1 0.00 0.00 3.12; Cl2 0.15 2.06 2.41; Cl3 0.32 -0.22 5.17; Cl4 -1.89 -0.83 2.41; F5 1.17 -0.82 2.13; Ir(s) 0.26 1.68 -0.16; Ir(s) -1.50 -0.81 -0.16; Al(s) 1.15 -0.82 0.18"}, "doubts": ["Some of these results are doubtful; see the notes after them."], "notes_on_the_results": {"doubts": ["In DFT 1 of its 5 starts didn't stay whole, and the lowest of those became AlCl2F* + Cl*, so this minimum may be a high and short-lived one, whose energy is no guide to how strongly the face binds it."]}, "run_times": ["a search for a fragment's poses with the learned potential PET-MAD (69 atoms): 263 s on 16 vCPUs (AMD EPYC).", "relaxations with a learned potential, and not DFT (69 atoms): 17 s on one shared H100.", "rev-vdW-DF2 relaxation of a slab, 6 runs (64 to 69 atoms): 18 to 102 s each on 16 vCPUs (AMD EPYC, Intel Xeon).", "rev-vdW-DF2 single point on a slab, with a search for lower electronic states, 3 runs (64 to 69 atoms): 13 to 160 s each on 16 vCPUs (AMD EPYC).", "r²SCAN+rVV10 single point on a slab, with a search for lower electronic states, 2 runs (64 to 69 atoms): 79 to 98 s each on 16 vCPUs (AMD EPYC).", "optB88-vdW single point on a slab, with a search for lower electronic states, 2 runs (64 to 69 atoms): 30 to 31 s each on 16 vCPUs (AMD EPYC).", "RPBE single point on a slab, with a search for lower electronic states, 2 runs (64 to 69 atoms): 19 to 26 s each on 16 vCPUs (AMD EPYC).", "rev-vdW-DF2 force constants of an adsorbate by finite differences in the DFT code (69 atoms): 306 s on 16 vCPUs (AMD EPYC)."]}